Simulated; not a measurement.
{"property": "capture of carriers at a defect's level", "host": "wurtzite AlN", "formula": "AlN", "space_group": "P6_3mc", "defect": "Ca on a site of Al next to Ti on a site of Al", "symbol": "Ca_Al–Ti_Al", "level": "(+1/0)", "series": ["Capture at the levels of Ca_Al–Ti_Al in wurtzite AlN", "Capture at the (+1/0) level of Ca_Al in wurtzite AlN, alone and with a neighbouring defect", "Capture at the (+1/0) level of Ti_Al in wurtzite AlN, alone and with a neighbouring defect"], "method": "Every value is calculated by DFT, and not measured, in our plane-wave PAW DFT code. Each is under its method's name: the screened hybrid HSE06; DD-r²SCAN, which is r²SCAN with a share of 1/ε∞ = 0.236 of unscreened exact exchange; the middle-range hybrid HISS; or plain r²SCAN, whose gap is too narrow. The cell has 160 sites, on r²SCAN's lattice, with one mean-value k-point and smooth cutoffs centred on 480 eV (HSE06 and HISS) and 510 eV (DD-r²SCAN and r²SCAN). Each charge's start came from a search of many sites, shapes and spins in r²SCAN and HSE06, on an earlier build. HSE06 relaxed those starts. To find two states that a downhill path joins, one charge's structure is then given the other charge and relaxed. Each method relaxed both states at those spins, and followed each along the line through the minima, with closed shells kept unpolarised. Lower electronic states were searched for at both minima's structures, and not at the other points. The points take a looser SCF tolerance than the default, which moved a test's energy by under 0.2 meV. Where the carrier leaves its orbital on the defect, the difference of the two curves is extended as a straight line. Levels have Kumagai and Oba's correction (Phys. Rev. B 89, 195205), and count from that method's own band edges. The ions beyond the cell are added, as a second vibration that a point charge displaces, to the relaxation energies, Huang–Rhys factors, light, barriers and cross-sections. Cross-sections follow Alkauskas, Yan and Van de Walle (Phys. Rev. B 90, 075202), on each method's anharmonic curves. All take HSE06's electron–phonon coupling with the bands within 26 meV of the edge, uncorrected for the cell's charge, and a point charge's Sommerfeld factor at HSE06's harmonic mean mass. That analysis is by our own code. There is no spin–orbit coupling, dispersion term, vibrational entropy or narrowing of the gap by vibrations.", "lab_check": {"result": "This kind missed most of the marks that were set before it was compared with measurements. Only its levels passed. The figures are HSE06's, mostly for Si, Ge and GaN, and no gate oxide or silicon nitride was checked.", "levels": "Passed in HSE06 and DD-r²SCAN, and missed in the other two. 55 of 57 were found, and missed by 0.13 eV on average (10% of the gap), and by up to 0.67. DD-r²SCAN's missed by 0.13, HISS's by 0.18 and r²SCAN's by 0.28. Differences within a host missed by 0.14 eV, which is 90% of their mean size, though those over 0.2 eV had the right sign in 93% of pairs. The only three in oxides (Ga₂O₃ and ZnO) were all about 0.4 eV too shallow (34 to 71% of their depth). HSE06's gaps of GaN and AlN are 8% too narrow, and the other hybrids' 5 to 16% too wide. Oxides' gaps may be further off.", "relaxation_energies": "Missed. 20 were too large by 0.17 eV on average (53% of the measured mean), as an offset and not a factor, and the other hybrids' were larger still. In GaN about 0.07 eV of that comes from how the measured ones are defined. Changes within a host were good to 28%, and those over 0.1 eV had the right sign in 96% of pairs. Ten phonon energies were 37% too low, largely as they leave out the ions beyond the cell.", "light": "Missed. All 16 energies were too low, by 0.45 eV on average (17%; DD-r²SCAN's missed by 12% and HISS's by 11%) and by up to 1.3 in ZnO, though changes over 0.2 eV within a host all had the right sign. Ten widths in GaN were within 11% on average, but their order was unreliable.", "cross_sections": "Missed badly. 30 of 44 got a value. The 16 that release under three times their relaxation energy were off by a median factor of 10, and by up to 10⁵. The other 14 were off by a median factor of about 6,000, and by up to 10¹⁰ or more, nearly all too low, as were all 7 at attractive centres.", "barriers": "Missed. The cross-sections' own had a value for only 11, which missed by 0.02 eV on average, or as much as their size. Of the 16 classical barriers on the curves, 8 were under 0.1 eV, and the rest were 0.12 to 2.3 eV. So a high barrier or a small cross-section here doesn't show that the real capture is slow."}, "known_error": "A random sample, of 69 levels of 25 defects, was repeated in HSE06 in a cell about twice as large, at one k-point. In gaps over 2 eV the levels moved by 0.3% of the gap on average, the relaxation energies by 1.5% of their mean and the barriers by 5% of theirs. In narrower gaps those were 1.3%, 7% and 27%, the last mostly in a few cases. Cross-sections typically moved under twofold, but at worst by over 10⁵ (in Ge). By the later, fuller set of those repeats, about one in nine distances between the minima, and one in seven Huang–Rhys factors, moved by 10% or more. Searching 26 crossings in all coordinates changed their barriers by about 20% of their mean, and lowered 5 by over 0.1 eV. In a small cell, VASP's HSE06 repeated 172 sums of the two relaxation energies to 0.3% of their mean in the wider gaps, and to 0.5% in the narrower. In one more it ended in another electronic state, and was 55% higher. A barrier that rests on an extended curve is rough. Searching 61 defects again, with three times the random moves, found a lower state at 7 of their 183 stable charges (4%).", "definitions": "Q is the mass-weighted distance along the straight line from the higher charge's minimum (x = 0) to the lower's (x = 1). A charge's relaxation energy is its energy at the other's structure above its own minimum. Its phonon energy is from the cell's curvature along Q about that minimum, and its Huang–Rhys factor counts the phonons in its relaxation. A barrier on the curves is the least classical energy at which the two states meet, with the carrier at its band's edge. Tunnelling or a crossing off the line can make a real activation energy far lower, and a repulsive centre's field adds to it. Marcus's is (released − λ)²/4λ, for the mean relaxation energy λ, where the two are within twofold. A capture is inverted if it releases more than the final charge's relaxation energy. Light's energies are vertical ones, between the level and that band's edge. They're given where they lie in the gap and both charges keep the carrier on the defect, and don't show that it glows. A width is at half height, for a Gaussian. It takes one vibration along the line for all those in the cell, and so is narrower than they would give wherever soft and stiff ones both take part. A cross-section is for direct capture by many phonons alone, into one final structure, and is the coefficient over √(3kT/m), with the density-of-states mass. It leaves out capture through excited or hydrogen-like states, other vibrations, Auger capture and light, so a real one can be far larger. The carrier is taken to be in its band, though many oxides trap holes by themselves. A host's atom between the sites, with an empty site beside it, has sometimes just swung aside by about 1 Å, with its bonds whole. A small v is a vacancy.", "notes_with_values_in_HSE06_unless_they_name_another_method": ["Some of these results are doubtful; see the notes after them."], "band_gap_eV": {"HSE06": 5.59, "DD-r²SCAN": 6.65, "HISS": 6.62, "r²SCAN": 4.91}, "level_above_valence_band_eV": {"HSE06": 0.54, "DD-r²SCAN": 1.08, "HISS": 0.99, "r²SCAN": 0.11}, "distance_between_the_minima_u½Å": {"HSE06": 1.5, "DD-r²SCAN": 1.5, "HISS": 1.49, "r²SCAN": 1.38}, "longest_move_of_an_atom_Å": {"HSE06": 0.14, "DD-r²SCAN": 0.14, "HISS": 0.14, "r²SCAN": 0.13}, "part_of_each_relaxation_energy_from_ions_beyond_the_cell_eV": 0.2, "states": [{"charge": 1, "net_spin_μB": 1, "structure_in_HSE06": "One Ca lies on a 4-fold site of Al, with 5 N at 2.17 to 2.94 Å. One Ti lies on a 4-fold site of Al, with 4 N at 1.84 to 1.96 Å. Those two atoms are 3.16 Å apart.", "relaxation_energy_eV": {"HSE06": 0.66, "DD-r²SCAN": 0.84, "HISS": 0.91, "r²SCAN": 0.38}, "phonon_energy_meV": {"HSE06": 46, "DD-r²SCAN": 49, "HISS": 51, "r²SCAN": 38}, "Huang_Rhys_factor": {"HSE06": 12.0, "DD-r²SCAN": 15.0, "HISS": 16.0, "r²SCAN": 6.5}}, {"charge": 0, "net_spin_μB": 0, "structure_in_HSE06": "One Ca lies on a 4-fold site of Al, with 4 N at 2.18 to 2.23 Å. One Ti lies on a 4-fold site of Al, with 4 N at 1.84 to 1.95 Å. Those two atoms are 3.16 Å apart.", "relaxation_energy_eV": {"HSE06": 0.84, "DD-r²SCAN": 0.9, "HISS": 0.95, "r²SCAN": 0.69}, "phonon_energy_meV": {"HSE06": 50, "DD-r²SCAN": 52, "HISS": 55, "r²SCAN": 47}, "Huang_Rhys_factor": {"HSE06": 15.0, "DD-r²SCAN": 15.0, "HISS": 15.0, "r²SCAN": 12.0}}], "electron_capture": {"reaction": "Ca_Al–Ti_Al(+1) + e⁻ → Ca_Al–Ti_Al(0)", "centre": "attractive", "energy_released_eV": {"HSE06": 5.05, "DD-r²SCAN": 5.57, "HISS": 5.63, "r²SCAN": 4.8}, "barrier_on_the_curves_eV": {"HSE06": "over 2.5", "DD-r²SCAN": "over 2.5", "HISS": "over 2.5", "r²SCAN": "over 2.5"}, "Marcus's_barrier_eV": {"HSE06": "over 2.5", "DD-r²SCAN": "over 2.5", "HISS": "over 2.5", "r²SCAN": "over 2.5"}, "emitted_light_eV": {"HSE06": 4.21, "DD-r²SCAN": 4.67, "HISS": 4.68, "r²SCAN": 4.11}, "its_width_at_0_K_eV": {"HSE06": 0.55, "DD-r²SCAN": 0.57, "HISS": 0.58, "r²SCAN": 0.52}, "absorbed_light_that_frees_the_carrier_eV": {"DD-r²SCAN": 6.4, "HISS": 6.53}, "doubts_on_the_cross_section": "In HSE06 the capture releases over three times its relaxation energy, where one vibration gives far too little, and other routes usually take over. The coupling along the line is very weak, as it is where symmetry forbids it, so other vibrations, or a band just past the edge, may carry the capture. An attractive centre often captures much faster through its hydrogen-like states.", "direct_multiphonon_cross_section_at_300_K_cm²": {"HSE06": "under 1e-24", "DD-r²SCAN": "under 1e-24", "HISS": "under 1e-24", "r²SCAN": "under 1e-24"}, "in_HSE06": {"coupling_eV_per_u½Å": 0.0021, "coupling_taken_at": "Ca_Al–Ti_Al(+1)", "Sommerfeld_factor_at_300_K": 11.0}}, "hole_capture": {"reaction": "Ca_Al–Ti_Al(0) + h⁺ → Ca_Al–Ti_Al(+1)", "centre": "neutral", "energy_released_eV": {"HSE06": 0.54, "DD-r²SCAN": 1.08, "HISS": 0.99, "r²SCAN": 0.11}, "barrier_rests_on_an_extended_curve_in": "HSE06, DD-r²SCAN and HISS", "barrier_on_the_curves_eV": {"HSE06": 0.01, "DD-r²SCAN": 0.02, "HISS": 0.0, "r²SCAN": 0.07}, "Marcus's_barrier_eV": {"HSE06": 0.01, "DD-r²SCAN": 0.01, "HISS": 0.0, "r²SCAN": 0.08}, "emitted_light_eV": {"DD-r²SCAN": 0.24, "HISS": 0.08}, "absorbed_light_that_frees_the_carrier_eV": {"HSE06": 1.38, "DD-r²SCAN": 1.98, "HISS": 1.93, "r²SCAN": 0.79}, "direct_multiphonon_cross_section_at_300_K_cm²": {"HSE06": 1.5e-16, "DD-r²SCAN": 1.5e-16, "HISS": 2e-16, "r²SCAN": 4e-17}, "its_range_among_the_hybrids_in_decades": 0.1, "in_HSE06": {"coupling_eV_per_u½Å": 0.0058, "coupling_taken_at": "Ca_Al–Ti_Al(+1)", "Sommerfeld_factor_at_300_K": 1.0, "coefficient_at_300_K_cm³_per_s": 1.4e-09, "cross_section_cm²": {"150 K": 2.3e-16, "450 K": 1.1e-16}, "its_activation_energy_near_300_K_eV": -0.02}}, "agreement_between_methods": {"the_level_lies": {"in the gap's lower half": "HSE06, DD-r²SCAN, HISS and r²SCAN"}, "the_lower_barrier_on_the_curves_is": {"the hole's": "HSE06, DD-r²SCAN, HISS and r²SCAN"}, "the_electron's_capture_is": {"inverted": "HSE06, DD-r²SCAN, HISS and r²SCAN"}, "the_hole's_capture_is": {"not inverted": "HSE06 and r²SCAN", "inverted": "DD-r²SCAN and HISS"}, "range_of_λ_among_the_hybrids_as_percent_of_its_mean": 21}, "atoms_in_HSE06": {"orbital_that_takes_the_carrier": "By Löwdin's projections at x = 0.5 and one k-point, which can make like atoms differ, it has 64% on N7 (mostly p), 6% on N9 (mostly p) and 6% on N10 (mostly p), and 5% on the half of the atoms that is furthest from the defect.", "bonds_and_near_distances_that_change_most_Å_from_+1_to_0": ["Al1–N7 1.930 → 1.829", "Al2–N7 1.907 → 1.826", "N7–Al3 1.904 → 1.825", "N4–Ca1 2.944 → 3.005", "N4–Al1 1.896 → 1.940", "N8–Al3 1.875 → 1.914"], "columns": "atom | place at x = 0, in Å from the defect's middle | move to x = 1, in Å | moments at x = 0 and 1, in μB | Bader charges likewise", "nearest_atoms": ["Ca1 | 0.81 0.52 1.25 | -0.01 -0.10 0.05 | 0.07 0.00 | 1.45 1.44", "Ti1 | -0.81 -0.52 -1.25 | 0.00 0.01 -0.01 | 0.00 0.00 | 2.10 2.09", "N1 | -0.99 -0.61 0.58 | -0.04 -0.02 -0.02 | 0.00 0.00 | -2.04 -2.04", "N2 | -0.76 -2.35 -1.79 | 0.00 0.00 -0.01 | 0.00 0.00 | -2.22 -2.23", "N3 | -2.37 0.44 -1.79 | 0.00 0.01 -0.01 | 0.00 0.00 | -2.22 -2.23", "N4 | 0.84 0.45 -1.69 | 0.00 -0.01 -0.01 | 0.01 0.00 | -2.25 -2.25", "N5 | 2.57 -0.60 0.66 | 0.03 -0.02 -0.01 | 0.01 0.00 | -2.38 -2.39", "N6 | 0.80 0.42 3.46 | 0.00 -0.01 0.06 | 0.01 0.00 | -2.39 -2.40", "N7 | 0.80 2.64 0.59 | 0.00 -0.13 0.05 | 0.65 0.00 | -1.79 -2.39", "Al1 | 0.81 2.31 -1.31 | 0.00 0.00 0.13 | 0.02 0.00 | 2.48 2.48", "Al2 | 2.45 3.20 1.36 | -0.09 -0.03 -0.04 | 0.02 0.00 | 2.48 2.48", "Al3 | -0.84 3.21 1.36 | 0.09 -0.03 -0.04 | 0.02 0.00 | 2.48 2.48", "N8 | -2.30 2.20 0.73 | 0.00 0.01 0.00 | 0.00 0.00 | -2.48 -2.48", "N9 | 2.37 4.95 0.73 | 0.01 0.01 0.01 | 0.05 0.00 | -2.44 -2.48", "N10 | -0.77 4.95 0.72 | -0.01 0.01 0.01 | 0.05 0.00 | -2.44 -2.48", "N11 | 0.80 2.24 5.77 | 0.00 0.01 0.00 | 0.00 0.00 | -2.48 -2.49", "N12 | 2.38 -0.49 5.75 | 0.01 0.00 0.01 | 0.00 0.00 | -2.48 -2.49"]}, "curves_in_HSE06": {"columns": "x | Q in u½Å | the cell's energy in eV above its own minimum, of Ca_Al–Ti_Al(+1) | of Ca_Al–Ti_Al(0). Brackets mark a point that the curve leaves out, as one charge's electrons are changing their state there or before it, and a dash one that wasn't obtained.", "points": ["-2.20 | -3.30 | 2.584 | 5.729", "-1.59 | -2.39 | 1.389 | 3.912", "-1.03 | -1.55 | 0.594 | 2.486", "-0.50 | -0.75 | 0.141 | 1.396", "0.00 | 0.00 | 0.000 | 0.639", "0.25 | 0.38 | 0.035 | 0.364", "0.50 | 0.75 | 0.140 | 0.164", "0.75 | 1.13 | 0.303 | 0.041", "1.00 | 1.50 | (0.457) | 0.000", "1.46 | 2.19 | (0.624) | 0.145", "1.94 | 2.91 | (1.094) | 0.606", "2.42 | 3.63 | (1.897) | 1.405", "2.91 | 4.38 | (3.097) | 2.604"]}, "host_crystal": {"primitive_cell_Å": ["3.1071 0.0000 0.0000", "-1.5536 2.6908 0.0000", "0.0000 0.0000 4.9789"], "supercell_matrix": [[-4, 0, 0], [1, -2, 2], [2, 5, 0]], "nearest_image_Å": 12.4, "means_over_directions_in_r²SCAN": {"optical_permittivity": 4.24, "static_permittivity": 8.23, "mean_longitudinal_optical_phonon_meV": 113}, "masses_of_one_band_and_valley_in_HSE06": {"electron": {"density_of_states": 0.3, "harmonic_mean": 0.3}, "hole": {"density_of_states": 1.6, "harmonic_mean": 0.64}}}, "notes_on_the_results": {"notes_with_values_in_HSE06_unless_they_name_another_method": ["When the lowest Ca_Al–Ti_Al(+1) was given an electron, it relaxed to a state 0.10 eV above the lowest Ca_Al–Ti_Al(0).", "In HSE06 the carrier changes its orbital on the defect between the minima. The curves keep to one orbital, so barriers beyond that change are less sure."]}, "run_times": ["HSE06 relaxation and search for lower electronic states in our DFT code, 4 runs (160 atoms): 19 to 36 s each on one H100.", "HSE06 in our DFT code: both charges' relaxations, the points of both curves, and the searches for lower electronic states (160 atoms): 146 s on one H100.", "HSE06 relaxation of the perfect supercell, and band edges in the primitive cell, in our DFT code (160 atoms): 16 s on one H200.", "HSE06 electron–phonon couplings with the band edges in our DFT code (160 atoms): 84 s on one H100.", "DD-r²SCAN in our DFT code: both charges' relaxations, the points of both curves, and the searches for lower electronic states (160 atoms): 170 s on one H100.", "DD-r²SCAN relaxation of the perfect supercell, and band edges in the primitive cell, in our DFT code (160 atoms): 17 s on one H200.", "HISS in our DFT code: both charges' relaxations, the points of both curves, and the searches for lower electronic states (160 atoms): 216 s on one H100.", "HISS relaxation of the perfect supercell, and band edges in the primitive cell, in our DFT code (160 atoms): 34 s on one H200.", "r²SCAN in our DFT code: both charges' relaxations, the points of both curves, and the searches for lower electronic states (160 atoms): 412 s on 32 vCPUs (Intel Xeon 6975P-C).", "r²SCAN relaxation of the perfect supercell, and band edges in the primitive cell, in our DFT code (160 atoms): 12 s on one H200."]}